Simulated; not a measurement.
{"formula": "MnTi3Sn2(PO4)6", "space_group": "R3", "property": "refractive index and optical absorption", "method": {"name": "r²SCAN+U by independent particles, moved to HSE06's gap, without excitons, local fields, phonons or spin–orbit coupling", "program": "dft", "known_error": "We have no test on magnets, and in our tests on 54 other crystals with direct gaps over 1.2 eV, it missed the refractive index measured below the gap by 3% on average."}, "notes": ["In a magnet one shift for all transitions is crude, and those within an ion's own shell, which colour many such crystals, are missing.", "The onsets share the error of HSE06's gap. In our tests on 44 magnetic insulators of 3d metals, HSE06 missed the measured gap, mostly an edge of absorption, by 0.7 eV on average, and was usually too wide.", "Coordinates of k are in the reciprocal axes of the conventional cell.", "The remaining notes are on the crystal's structure and ground state.", "In our tests on oxides, the gap in r²SCAN with a U missed measured ones by 0.5 eV on average, and was about as often too wide as too narrow.", "r²SCAN+U can choose the wrong magnetic order, or give one to a crystal that really has none."], "caution": "The crystal's structure or ground state is in some doubt; see the notes after the results.", "structure": {"cell": {"a": 8.36, "c": 23.463}, "sites": [["Mn", "3a", 0, 0, 0.0083], ["Ti", "3a", 0, 0, 0.1926], ["Ti", "3a", 0, 0, 0.4962], ["Ti", "3a", 0, 0, 0.7016], ["Sn", "3a", 0, 0, 0.3315], ["Sn", "3a", 0, 0, 0.8734], ["P", "9b", 0.0041, 0.2966, 0.0981], ["P", "9b", 0.0544, 0.6747, 0.2652], ["O", "9b", -0.0208, 0.8021, 0.5439], ["O", "9b", -0.0097, 0.8204, 0.2594], ["O", "9b", 0.0624, 0.2111, 0.7479], ["O", "9b", 0.0936, 0.2479, 0.0509], ["O", "9b", 0.1283, 0.4972, 0.1167], ["O", "9b", 0.1747, 0.7232, 0.3182], ["O", "9b", 0.1613, 0.462, 0.8191], ["O", "9b", 0.1853, 0.7327, 0.6037]], "relaxed_in": "r²SCAN+U (U = 1.7 eV on Mn and 1.4 eV on Ti)", "starting_structure": "a calculated one from the Materials Project"}, "values": {"refractive_index_at_long_wavelengths": 1.87, "electronic_permittivity": 3.49, "refractive_index_at_589_nm": 1.92, "refractive_index_at_589_nm_by_polarisation": {"across c": 1.91, "along c": 1.94}, "birefringence_at_long_wavelengths": 0.026, "birefringence_at_589_nm": 0.03, "abbe_number": 18, "onset_of_direct_absorption_at_1_per_μm_eV": 2.94, "onset_above_band_gap_eV": 0.04, "onset_of_direct_absorption_at_10_per_μm_eV": 3.5, "direct_absorption_at_589_nm_per_μm": 0, "efficiency_of_an_ideal_solar_cell_0.5_μm_thick_by_direct_absorption_percent": 2.9}, "ground_state": {"method": "r²SCAN+U", "program": "dft", "energy_above_hull_meV_per_atom": 5, "magnetic_order": "ferromagnetic", "kind_of_order_is_decided_in_this_method": false}, "notes_on_the_results": {"notes": ["Every transition is moved up by 1.01 eV, which makes the least direct gap 2.90 eV, as in HSE06. That is also its band gap.", "The transition across r²SCAN+U's least direct gap, at a point near k = (0.13, 0.2, 0.73), is forbidden or nearly so: its Kane energy 2|p|²/m is under 0.01 eV. No transition at that point up to 3.0 eV higher has a mean Kane energy of 1 eV.", "The polarisations' onsets lie close together: their spread, from where one reaches 1 per μm to where all do, is 0.02 eV.", "Up to 10 eV, the mean ε₂, smoothed, has 6 peaks, of which the lowest in energy and the most prominent are 0.62 at 3.5 eV, 3.0 at 5.2 eV, 3.4 at 6.5 eV and 2.9 at 9.0 eV.", "Sunlight (AM1.5G) offers 2.4 mA/cm² above the band gap of 2.90 eV, of which a film 500 nm thick on a mirror, with no reflection at its front, absorbs 1.2. With only the radiative loss of a perfect absorber with that gap, a film's efficiency would be 2.9%.", "The remaining notes are on the crystal's structure and ground state.", "The magnetic order is undecided, since the lowest states are too close to rank with confidence. The spins lie 8.4 Å or more apart and hardly couple, so they would be paramagnetic at all but the lowest temperatures."]}, "run_times": {"this_property": ["HSE06 single point with band energies (36 atoms, 16 k-points, bands at 5 k-points, spin-polarised): 2.2 min on 16 vCPUs (AMD EPYC).", "r²SCAN+U single point with independent-particle optics, 2 runs (36 atoms, 128 k-points, spin-polarised): 1.8 min (1 k-point for the optics, 71 empty bands) and 16 min (124 empty bands) on 16 vCPUs (AMD EPYC).", "Together these used 5.4 vCPU-hours."]}}